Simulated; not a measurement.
{"material": "amorphous SiO₂/largely crystalline HfO₂ with an oxide layer of 50% La and 50% Ta", "family": "dipole layers between amorphous silica and largely crystalline hafnia", "design": {"dopant": "La", "codopant": "Ta", "share": 50}, "added_cations_1e14_per_cm2": {"La": 3.63, "Ta": 3.63}, "method": "Learned potentials made this structure. NEP89 quenched the two films, and PET-MAD relaxed them, and then, with every mass set to 25 u, melted the middle of the stack at 5000 K, held it at 3200 K for 4.5 ps, cooled it to 1400 K in 9 ps and then to 100 K, and relaxed it. r²SCAN at 500 eV (PAW, Γ point, dipole correction) then relaxed it for up to 12 steps, towards 0.12 eV/Å. Atoms tagged 0 stayed where the potentials put them, and those tagged 2 moved as one body. The undoped stacks' and crystalline oxides' values were calculated beforehand in the DFT code, with the same PAW files. A threshold shift is the vacuum step of a blank, which is the same stack with a layer of HfO₂, less this stack's.", "check_against_measurements": "This method missed its check: for six elements, differences between mean shifts were 0.32 V off, where 0.25 was allowed and predicting no change gives 0.44. That supports a large change's direction, and not its size. The other quantities are unchecked.", "limits": "There is no silicon channel, gate metal or fixed charge, and the layer was put at the interface by hand. The potentials have no explicit long-range electrostatics. PET-MAD's energies favour large dipoles more than r²SCAN's do, so it probably exaggerates differences between layers. The slab's free faces can set its gap. The melt's height is fixed by an assumed volume for each oxide, which the added thickness mostly repeats.", "note": "This is one small glass. Its step scatters from glass to glass by 0.6 to 1.2 V, depending on the layer, so only the mean of many is a prediction. A state's shares are as the DFT code divides it among the atoms, and another division would give other shares.", "zero_of_the_shifts": "The blank only adds HfO₂ to HfO₂, which should shift nothing, yet its vacuum step lies 0.26 ± 0.05 V from that of the stack with no layer, for an unknown cause. So the zero of these shifts is unsure by about that much, and those from the blank were mostly more negative than the measured ones.", "threshold_shift_of_all_cells_V": {"mean": -0.384, "standard_error": 0.066, "cells": 128, "mean_from_the_stack_with_no_layer": -0.119}, "r2SCAN": {"vacuum_step_hafnia_less_silica_eV": -0.73, "slab_gap_eV": 3.806, "highest_filled_state_shares": {"Si": 0.0, "O": 0.95, "Hf": 0.04, "La": 0.0, "Ta": 0.01}, "lowest_empty_state_shares": {"Si": 0.0, "O": 0.38, "Hf": 0.03, "La": 0.01, "Ta": 0.58}, "threshold_shift_V": -1.111, "largest_force_left_eV_per_angstrom": 0.105, "dopants": {"La": {"effective_coordination_number": 5.68, "oxygen_bond_angstrom": 2.437, "share_of_its_oxygens_on_Si": 0.5, "share_of_its_oxygens_on_Hf": 0.45}, "Ta": {"effective_coordination_number": 4.56, "oxygen_bond_angstrom": 1.921, "share_of_its_oxygens_on_Si": 0.06, "share_of_its_oxygens_on_Hf": 0.69}}, "Si_O_Si_bridges": 43, "oxygens_on_one_Si": 10, "O_O_bonds": 0}, "structure_from_the_learned_potentials": {"cell_angstrom": [10.5, 10.5, 30.0], "elements": "Si O O O O Si Si O O O Si O Si O O Si Si O Si Si O O O O O O O Si O O Si O O O O O O O Si O Si Si O O Si O Si O O O O Si O O O O Si O O O Si O O Si O O Si O O Si Si Si O O O O Hf O O Hf Hf O O O O O Hf O O O O O Hf O O O Hf O O O O O O Hf O O Hf Hf Hf O O O O O Hf O O Hf Hf Hf O O Hf O O Hf O O O O Hf Hf O O Hf O Hf O Hf Hf O Hf Hf O La Ta O O O La La Ta O O O Ta O La O O O O O O O O O Ta", "tags": "111110100100100011010101010011010011110010011010100100100001111001011011112111211211121112121122212211112122121221111112222221212122112222122222111111111111111111111111", "positions_angstrom": [[8.246, 2.915, 12.674], [7.169, 9.55, 12.503], [3.073, 8.779, 10.827], [7.68, 8.762, 15.886], [0.461, 4.625, 12.706], [1.683, 9.349, 6.066], [9.131, 6.89, 9.726], [3.358, 4.165, 8.662], [4.925, 0.256, 5.824], [8.247, 8.1, 10.332], [9.61, 0.079, 6.251], [5.833, 0.377, 8.291], [4.05, 1.618, 11.388], [0.012, 7.313, 8.943], [5.95, 8.423, 5.495], [5.747, 9.278, 8.561], [7.765, 1.949, 10.094], [5.015, 7.75, 15.698], [7.364, 8.308, 6.339], [6.816, 5.182, 13.979], [2.105, 6.207, 7.91], [0.839, 7.162, 11.976], [8.967, 1.576, 6.073], [9.299, 2.996, 13.896], [4.511, 8.769, 7.615], [5.485, 8.69, 10.015], [7.072, 8.589, 7.922], [4.584, 9.181, 6.021], [7.901, 0.293, 10.378], [2.817, 0.75, 11.967], [1.116, 0.447, 8.372], [4.094, 2.936, 12.285], [8.209, 4.13, 6.763], [3.106, 8.949, 5.343], [9.631, 9.323, 12.008], [5.001, 7.172, 12.094], [6.451, 2.811, 10.419], [5.341, 0.67, 11.615], [8.014, 2.541, 6.995], [8.266, 6.064, 8.663], [8.251, 9.453, 11.229], [0.682, 6.831, 7.538], [0.907, 7.991, 6.46], [1.416, 9.472, 12.714], [6.301, 0.416, 12.869], [1.533, 2.036, 8.356], [0.259, 3.739, 14.049], [8.243, 2.182, 8.567], [1.605, 5.168, 10.398], [2.145, 10.183, 7.378], [6.48, 2.259, 6.587], [2.077, 9.957, 11.314], [10.131, 0.107, 7.808], [10.202, 5.732, 6.882], [7.528, 4.395, 12.646], [7.892, 6.78, 6.17], [8.597, 5.654, 7.113], [3.987, 2.076, 7.396], [8.492, 9.428, 5.931], [9.527, 5.785, 10.842], [0.502, 5.67, 11.504], [3.889, 6.401, 9.905], [8.855, 2.495, 11.248], [5.31, 1.259, 7.028], [0.48, 10.253, 5.372], [3.701, 1.872, 9.866], [3.064, 2.584, 8.595], [1.264, 10.416, 9.944], [5.516, 10.373, 14.16], [2.675, 5.5, 9.23], [4.349, 7.792, 10.792], [0.203, 8.403, 12.848], [7.192, 0.222, 21.0], [2.115, 5.095, 18.55], [2.033, 9.216, 22.843], [6.84, 10.089, 18.357], [7.105, 2.652, 15.932], [6.896, 3.379, 17.698], [9.031, 9.216, 22.841], [5.319, 9.618, 19.826], [2.195, 6.602, 20.477], [3.783, 8.89, 24.656], [3.652, 5.264, 21.026], [0.221, 7.567, 20.143], [0.213, 10.281, 21.049], [2.029, 1.243, 22.641], [0.846, 3.707, 19.532], [0.704, 5.137, 20.939], [4.454, 9.206, 18.164], [5.532, 3.964, 22.842], [0.25, 2.195, 20.645], [9.033, 3.968, 22.845], [5.38, 6.234, 20.43], [2.995, 3.918, 16.168], [3.782, 1.197, 24.596], [0.281, 6.449, 24.606], [3.784, 10.329, 23.125], [7.953, 2.68, 20.467], [7.282, 6.448, 24.601], [2.033, 3.968, 22.84], [0.245, 6.811, 17.322], [8.148, 6.237, 18.624], [3.732, 10.435, 21.019], [6.062, 2.156, 20.845], [0.285, 3.638, 24.655], [6.656, 8.017, 20.313], [5.532, 7.744, 24.232], [0.281, 10.331, 23.126], [4.033, 7.474, 17.412], [7.281, 3.638, 24.657], [0.976, 2.634, 17.556], [0.281, 8.892, 24.655], [9.03, 1.244, 22.645], [2.64, 2.502, 19.686], [6.264, 8.448, 14.499], [5.692, 3.959, 19.983], [2.273, 0.606, 16.112], [7.799, 4.321, 19.189], [8.519, 7.244, 20.251], [9.031, 7.744, 24.232], [9.033, 6.495, 22.647], [3.784, 6.448, 24.604], [5.532, 2.492, 24.231], [5.53, 1.243, 22.645], [0.282, 1.198, 24.598], [1.981, 0.862, 20.554], [7.28, 8.889, 24.656], [4.032, 7.744, 20.526], [5.53, 6.491, 22.648], [7.271, 6.744, 13.968], [9.032, 2.493, 24.231], [2.031, 7.745, 24.235], [5.298, 4.853, 13.73], [7.403, 5.539, 20.956], [0.282, 5.083, 23.132], [5.533, 9.214, 22.839], [3.783, 5.082, 23.13], [7.283, 1.197, 24.602], [9.13, 0.977, 20.46], [7.283, 5.08, 23.13], [2.031, 6.495, 22.65], [2.032, 2.493, 24.227], [7.283, 10.331, 23.128], [3.782, 3.639, 24.655], [5.321, 4.689, 11.427], [0.897, 0.811, 17.259], [9.401, 0.835, 18.459], [1.339, 2.627, 14.227], [5.214, 1.302, 19.381], [3.404, 1.972, 14.559], [9.016, 6.701, 15.813], [8.298, 10.053, 17.34], [5.237, 2.293, 15.968], [7.54, 4.576, 15.293], [2.612, 6.611, 16.168], [1.714, 5.124, 16.65], [1.529, 10.321, 18.746], [4.368, 3.28, 18.138], [0.23, 4.796, 15.337], [10.144, 7.861, 14.222], [4.961, 6.054, 18.414], [9.027, 8.672, 18.746], [7.162, 1.777, 13.25], [10.386, 9.585, 16.83], [8.176, 1.011, 16.11], [2.276, 7.721, 18.658], [9.638, 4.047, 18.665], [0.492, 8.342, 18.369]]}, "structure_after_r2SCAN": {"cell_angstrom": [10.5, 10.5, 30.0], "elements": "Si O O O O Si Si O O O Si O Si O O Si Si O Si Si O O O O O O O Si O O Si O O O O O O O Si O Si Si O O Si O Si O O O O Si O O O O Si O O O Si O O Si O O Si O O Si Si Si O O O O Hf O O Hf Hf O O O O O Hf O O O O O Hf O O O Hf O O O O O O Hf O O Hf Hf Hf O O O O O Hf O O Hf Hf Hf O O Hf O O Hf O O O O Hf Hf O O Hf O Hf O Hf Hf O Hf Hf O La Ta O O O La La Ta O O O Ta O La O O O O O O O O O Ta", "tags": "111110100100100011010101010011010011110010011010100100100001111001011011112111211211121112121122212211112122121221111112222221212122112222122222111111111111111111111111", "positions_angstrom": [[8.335, 2.874, 12.664], [7.251, 9.523, 12.491], [3.086, 8.755, 10.795], [7.842, 8.654, 15.914], [0.47, 4.615, 12.698], [1.683, 9.349, 6.066], [9.139, 6.884, 9.725], [3.358, 4.165, 8.662], [4.925, 0.256, 5.824], [8.241, 8.088, 10.309], [9.61, 0.079, 6.251], [5.833, 0.377, 8.291], [4.119, 1.605, 11.373], [0.012, 7.313, 8.943], [5.95, 8.423, 5.495], [5.747, 9.278, 8.561], [7.807, 1.939, 10.103], [5.172, 7.629, 15.67], [7.364, 8.308, 6.339], [6.95, 5.153, 13.996], [2.105, 6.207, 7.91], [0.914, 7.14, 11.942], [8.967, 1.576, 6.073], [9.398, 2.918, 13.89], [4.511, 8.769, 7.615], [5.495, 8.684, 10.011], [7.072, 8.589, 7.922], [4.584, 9.181, 6.021], [7.955, 0.283, 10.37], [2.897, 0.716, 11.935], [1.116, 0.447, 8.372], [4.166, 2.901, 12.295], [8.209, 4.13, 6.763], [3.106, 8.949, 5.343], [9.704, 9.273, 11.948], [5.031, 7.136, 12.062], [6.499, 2.788, 10.456], [5.404, 0.647, 11.628], [8.014, 2.541, 6.995], [8.266, 6.064, 8.663], [8.308, 9.434, 11.208], [0.682, 6.831, 7.538], [0.907, 7.991, 6.46], [1.47, 9.465, 12.698], [6.376, 0.371, 12.867], [1.533, 2.036, 8.356], [0.373, 3.665, 14.014], [8.243, 2.182, 8.567], [1.592, 5.141, 10.371], [2.145, 10.183, 7.378], [6.48, 2.259, 6.587], [2.117, 9.948, 11.293], [10.131, 0.107, 7.808], [10.202, 5.732, 6.882], [7.629, 4.355, 12.657], [7.892, 6.78, 6.17], [8.597, 5.654, 7.113], [3.987, 2.076, 7.396], [8.492, 9.428, 5.931], [9.535, 5.798, 10.856], [0.519, 5.656, 11.496], [3.891, 6.391, 9.895], [8.929, 2.472, 11.227], [5.31, 1.259, 7.028], [0.48, 10.253, 5.372], [3.737, 1.887, 9.86], [3.064, 2.584, 8.595], [1.286, 10.414, 9.934], [5.622, 10.323, 14.173], [2.675, 5.5, 9.23], [4.362, 7.773, 10.778], [0.276, 8.379, 12.816], [7.471, 0.024, 20.975], [2.344, 4.931, 18.552], [2.317, 8.994, 22.803], [7.082, 9.964, 18.37], [7.317, 2.549, 15.866], [7.176, 3.22, 17.649], [9.315, 8.994, 22.801], [5.587, 9.424, 19.826], [2.455, 6.383, 20.446], [4.067, 8.667, 24.615], [3.926, 5.046, 20.981], [0.458, 7.338, 20.116], [0.502, 10.063, 20.994], [2.312, 1.021, 22.601], [1.106, 3.497, 19.517], [0.977, 4.915, 20.929], [4.73, 9.012, 18.164], [5.816, 3.742, 22.801], [0.516, 1.982, 20.621], [9.317, 3.746, 22.804], [5.648, 6.031, 20.386], [3.148, 3.746, 16.164], [4.066, 0.975, 24.555], [0.565, 6.227, 24.566], [4.068, 10.106, 23.085], [8.249, 2.468, 20.377], [7.566, 6.226, 24.561], [2.317, 3.745, 22.8], [0.452, 6.651, 17.319], [8.367, 6.086, 18.577], [3.99, 10.221, 20.98], [6.359, 1.984, 20.826], [0.569, 3.416, 24.614], [6.907, 7.82, 20.296], [5.816, 7.521, 24.191], [0.565, 10.108, 23.086], [4.246, 7.298, 17.41], [7.565, 3.416, 24.616], [1.212, 2.439, 17.54], [0.565, 8.669, 24.614], [9.314, 1.022, 22.604], [2.899, 2.306, 19.637], [6.416, 8.408, 14.536], [5.988, 3.788, 19.959], [2.383, 0.414, 15.982], [8.088, 4.143, 19.145], [8.772, 7.06, 20.225], [9.315, 7.522, 24.192], [9.317, 6.273, 22.607], [4.067, 6.225, 24.563], [5.815, 2.27, 24.191], [5.814, 1.021, 22.605], [0.566, 0.975, 24.558], [2.254, 0.664, 20.507], [7.564, 8.667, 24.616], [4.288, 7.521, 20.498], [5.814, 6.269, 22.608], [7.405, 6.711, 13.958], [9.316, 2.27, 24.19], [2.315, 7.523, 24.195], [5.424, 4.846, 13.762], [7.702, 5.335, 20.912], [0.566, 4.86, 23.092], [5.817, 8.992, 22.799], [4.067, 4.859, 23.09], [7.567, 0.974, 24.562], [9.401, 0.755, 20.426], [7.567, 4.857, 23.089], [2.315, 6.273, 22.61], [2.316, 2.27, 24.187], [7.567, 10.108, 23.088], [4.066, 3.416, 24.615], [5.36, 4.699, 11.483], [1.077, 0.628, 17.216], [9.674, 0.691, 18.413], [1.486, 2.577, 14.09], [5.468, 1.145, 19.396], [3.54, 1.874, 14.573], [9.203, 6.616, 15.817], [8.518, 9.931, 17.33], [5.448, 2.222, 15.927], [7.688, 4.533, 15.292], [2.811, 6.435, 16.165], [1.885, 4.973, 16.659], [1.79, 10.156, 18.675], [4.623, 3.134, 18.128], [0.385, 4.665, 15.34], [10.238, 7.827, 14.19], [5.201, 5.866, 18.363], [9.27, 8.574, 18.81], [7.256, 1.728, 13.245], [10.566, 9.381, 16.819], [8.368, 0.896, 16.106], [2.509, 7.564, 18.651], [9.935, 3.934, 18.623], [0.719, 8.175, 18.377]]}, "run_times": ["melt and quench of 2 cells with the learned potential PET-MAD, 64 runs (168 atoms): 2,310 to 6,753 s each on 4 vCPUs (AMD EPYC, Intel Xeon).", "r²SCAN relaxation, 128 runs (168 atoms): 128 to 709 s each on 16 vCPUs (AMD EPYC, Intel Xeon).", "HSE06 single point, 4 runs (168 atoms): 451 to 754 s each on 16 vCPUs (AMD EPYC)."]}